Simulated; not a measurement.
{"formula": "Ge", "space_group": "Fd-3m", "property": "relaxed structure and ground state", "method": {"name": "r²SCAN+D4", "program": "dft", "in_general": "The crystal is relaxed with density functional theory in a plane-wave PAW code, using r²SCAN+D4, with spin. That is r²SCAN, a meta-GGA functional, with the D4 correction for dispersion forces. DFT starts from a learned potential's guess (PET-MAD or PET-OMat) where that lies near the starting structure, and from the starting structure too where the guess goes far. A few collinear magnetic orders are tried wherever a moment survives, and the relaxation keeps the starting symmetry unless such an order lowers it. All this is at 0 K, for perfectly ordered crystals, without zero-point energy, spin–orbit coupling or a Hubbard U. D4 adds an attraction between pairs of atoms, whose strength goes by their elements, their numbers of neighbours and their estimated charges, and a term for triples. For many elements the pairs' strength can change abruptly with the number of neighbours, which put steps of up to 40 meV per atom in the energies of their measured crystals as we scaled the cells. Such steps turned up with Be, Na, Mg, K, Ca, Cr, Mn, Fe, Co, Ni, Rb, Sr, Tc, Ru, Pd, In, Sn, Cs, Ba, Eu, Re, Os, Tl and Pb, though seldom with some of them. Smaller ones, of up to about 7 meV per atom, also turned up with some of the other elements, most often Mo and W."}, "structure": {"origin_choice": 2, "cell": {"a": 5.654}, "sites": [["Ge", "8a", 0.125, 0.125, 0.125]], "relaxed_in": "r²SCAN+D4", "starting_structure": "a measured one from the Crystallography Open Database", "before_relaxation": {"space_group": "Fd-3m", "origin_choice": 2, "cell": {"a": 5.658}, "sites": [["Ge", "8a", 0.125, 0.125, 0.125]]}}, "values": {"volume_Å3_per_atom": 22.6, "density_g_per_cm3": 5.34, "formation_energy_eV_per_atom": 0.0, "band_gap_eV": 0.46, "least_direct_gap_eV": 0.46, "magnetic_order": "none"}, "measured": ["Measured at 298 K: a = 5.658 Å (Hom et al., Journal of Applied Crystallography, 1975; COD 9011999). The relaxed volume is 0.2% smaller."], "notes_on_the_results": {"notes": ["Relaxed Ge: space group Fd-3m, 2 atoms in the primitive cell, 22.60 Å³ per atom, 5.34 g/cm³", "Neighbours: Ge has 4 Ge at 2.45 Å [tetrahedron].", "Formation energy: 0.000 eV per atom, from Ge (space group Fd-3m).", "Magnetism: no moments survive from a start with parallel spins.", "Band gap (r²SCAN+D4): 0.46 eV, direct, at Γ."]}, "run_times": {"this_calculation": ["r²SCAN+D4 single point, 2 runs (2 atoms): 2 s (6×6×6 k-mesh, spin-polarised) and 2 s (1,024 k-points) on 4 vCPUs (Intel Xeon).", "r²SCAN+D4 relaxation (2 atoms, 7×7×7 k-mesh, 4 steps): 3 s on 4 vCPUs (Intel Xeon).", "r²SCAN+D4 single point with band energies, 3 runs (2 atoms, 8×8×8 k-mesh): from 1 s (bands at 12 k-points) to 2 s (bands at 11 k-points) on 4 vCPUs (Intel Xeon), summing to 5 s.", "Together these used 48 vCPU-seconds."]}}